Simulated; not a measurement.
{"material": "amorphous In₄₉Sn₃₉Si₁₂ oxide", "family": "amorphous oxide semiconductors", "design": {"base": "In", "second": "Si", "second_percent": 12, "third": "Sn", "third_percent": 39, "fourth": null, "fourth_percent": 0}, "nominal_atomic_percent": {"In": 17.79, "O": 63.7, "Si": 4.36, "Sn": 14.16}, "method": "One cell of this glass, which learned potentials quenched from the melt and DFT then relaxed. One cell's values scatter about the glass's. Springs kept the hot anions from pairing. So fast a quench leaves more disorder than a real glass has, and the composition may really crystallise or unmix. VASP then calculated the cells in r²SCAN+rVV10 at one k-point, without spin. A cell counts as relaxed if no force is over 0.15 eV/Å. A learned potential proposes how the ions follow a strain or a field, and directions in which it slides are pinned. That can leave one cell's modulus a fifth too high. The moduli are Voigt's averages, an upper bound. Neighbours are counted within 1.32 times the cation's usual distance to its three nearest anions, and their means are over the cations. The mean bond length averages each kind of bond's median. The formation energy is from the elements' crystals and molecules, whose runs had their own cutoff and k-meshes, with no correction. The electrons' responses are plain r²SCAN's. The spectrum is of independent electrons on a finer mesh, with the empty bands raised by HSE06's shift. Tauc's line is fitted where α is 30,000 to 200,000 per cm, and no gap is given where it ends well below the cells' lowest transitions. The index is at 633 nm, from ε∞ in a finite field, with that spectrum's dispersion.", "check_against_measurements": {"summary": "Against measurements on dense films and bulk glasses of oxides and oxynitrides, this method's mean error, and its root-mean-square error in a change, were: density 1% low and 5% (45 cases); Young's modulus 18% low and 21% (29 cases); index 1% high and 3% (34 cases); dielectric constant κ 3% low and 37% (76 cases); Tauc gap 13% low and 23% (31 cases, and 1 with no value). Over amorphous materials of all sorts, they were 1% high and 2% for 50 bond lengths, and 1% high and 13% for 53 coordination numbers. No formation energy or thermal conductivity was compared.", "properties": {"density": {"bar": "met", "least_change_taken_as_resolved": "12%"}, "Young's modulus": {"bar": "missed, with an error in a change of 21% (23% among films), against a bar of 11% and 64% for predicting no change", "least_change_taken_as_resolved": "26%"}, "refractive index": {"bar": "missed, with an error in a change of 4.1% among films, against a bar of 3.5% and 19% for predicting no change", "least_change_taken_as_resolved": "7%"}, "dielectric constant κ": {"bar": "missed, with an error in a change of 37% (45% among films), against a bar of 15% and 90% for predicting no change", "least_change_taken_as_resolved": "57%"}, "mean bond length": {"bar": "missed, with an error in a change of 2.7% among films, against a bar of 2% and 22% for predicting no change", "least_change_taken_as_resolved": "4%"}, "mean coordination number": {"bar": "missed, with an error in a change of 13% (15% among films), against a bar of 10% and 69% for predicting no change", "least_change_taken_as_resolved": "17%"}}}, "atoms_in_the_cell": {"In": 18, "O": 65, "Si": 4, "Sn": 15}, "density_g_per_cm3": 6.244, "youngs_modulus_gpa": 99.704, "mean_coordination": 5.459, "mean_bond_length_angstrom": 2.064, "formation_energy_ev_per_atom": -1.896, "bulk_modulus_gpa": 101.686, "shear_modulus_gpa": 37.298, "failures": [], "structure_from_the_learned_potential": {"cubic_cell_side_angstrom": 11.021, "positions_angstrom": {"In": [[5.699, 5.246, 7.261], [7.539, 3.329, 9.774], [6.194, 0.343, 9.523], [7.892, 9.173, 5.159], [9.237, 6.671, 3.782], [0.053, 9.502, 3.52], [10.554, 7.09, 6.589], [2.894, 10.827, 8.534], [9.229, 3.967, 7.024], [0.66, 1.018, 6.165], [2.056, 6.121, 8.249], [1.559, 8.027, 0.54], [9.924, 6.18, 9.948], [9.332, 0.678, 8.917], [2.722, 4.754, 0.684], [0.647, 2.051, 3.152], [3.647, 2.316, 5.377], [9.557, 4.029, 1.802]], "O": [[5.182, 10.944, 0.26], [10.955, 0.395, 4.24], [1.761, 1.361, 1.617], [9.063, 6.861, 8.06], [4.705, 3.343, 6.819], [2.297, 6.614, 1.935], [5.365, 2.36, 9.574], [0.097, 3.078, 6.329], [4.821, 10.173, 8.578], [7.383, 0.817, 7.805], [2.11, 3.285, 4.342], [0.615, 7.819, 8.181], [2.726, 1.664, 7.48], [1.079, 10.389, 7.51], [6.402, 1.55, 1.802], [1.182, 9.609, 9.949], [9.49, 2.804, 8.687], [9.791, 1.952, 1.764], [5.69, 5.404, 2.644], [2.678, 0.601, 10.451], [1.203, 9.71, 1.713], [7.918, 1.329, 10.413], [10.479, 7.758, 0.111], [2.531, 0.614, 4.807], [3.361, 7.943, 8.356], [5.125, 6.957, 6.175], [9.711, 5.431, 5.552], [4.005, 3.101, 1.48], [3.403, 6.194, 4.254], [6.516, 4.917, 5.312], [0.089, 1.34, 9.947], [9.406, 4.265, 10.708], [7.663, 3.52, 3.366], [7.316, 7.407, 4.331], [9.916, 8.474, 5.196], [1.323, 5.925, 6.357], [0.699, 4.097, 0.839], [9.613, 0.749, 6.716], [5.907, 7.33, 8.771], [4.882, 8.554, 3.466], [9.777, 9.647, 8.641], [7.061, 8.98, 7.087], [9.751, 10.559, 0.626], [8.029, 6.951, 10.54], [5.451, 2.718, 4.258], [9.531, 8.453, 2.659], [2.318, 6.455, 10.35], [4.12, 9.846, 6.049], [0.634, 6.3, 3.881], [4.921, 5.701, 0.117], [7.792, 2.61, 5.882], [7.44, 4.548, 8.124], [4.126, 10.828, 2.561], [7.522, 0.123, 5.094], [3.925, 8.534, 0.439], [7.448, 10.127, 1.932], [10.593, 3.748, 3.579], [0.214, 5.026, 8.784], [2.325, 3.474, 9.904], [1.972, 8.508, 3.986], [6.715, 7.918, 1.413], [7.54, 9.578, 10.164], [6.991, 4.039, 0.652], [3.974, 5.187, 8.521], [8.631, 5.863, 2.0]], "Si": [[2.142, 6.87, 3.536], [0.339, 9.348, 8.567], [6.869, 3.433, 4.768], [8.048, 0.994, 6.331]], "Sn": [[8.698, 8.742, 0.828], [3.781, 3.084, 8.592], [3.756, 1.136, 1.021], [5.007, 8.612, 7.289], [5.413, 6.636, 4.219], [5.89, 3.362, 2.246], [0.188, 3.375, 9.993], [4.268, 7.18, 10.023], [3.467, 9.908, 4.228], [5.413, 9.439, 1.607], [0.764, 0.107, 0.344], [0.681, 4.542, 5.042], [7.791, 8.177, 8.797], [8.21, 0.849, 1.361], [6.794, 6.01, 0.966]]}}, "structure_relaxed_by_dft": {"cubic_cell_side_angstrom": 10.996, "positions_angstrom": {"In": [[5.691, 5.243, 7.248], [7.52, 3.31, 9.76], [6.191, 0.334, 9.502], [7.863, 9.183, 5.094], [9.203, 6.641, 3.771], [0.043, 9.479, 3.517], [10.536, 7.092, 6.558], [2.886, 10.793, 8.52], [9.229, 4.001, 7.047], [0.65, 1.019, 6.144], [2.048, 6.099, 8.226], [1.567, 8.016, 0.539], [9.906, 6.164, 9.926], [9.314, 0.661, 8.905], [2.704, 4.746, 0.69], [0.65, 2.052, 3.138], [3.643, 2.294, 5.38], [9.516, 4.016, 1.806]], "O": [[5.182, 10.901, 0.254], [10.906, 0.405, 4.217], [1.78, 1.356, 1.62], [9.048, 6.834, 8.025], [4.704, 3.338, 6.812], [2.289, 6.593, 1.931], [5.345, 2.35, 9.583], [0.1, 3.078, 6.33], [4.819, 10.165, 8.537], [7.357, 0.836, 7.785], [2.112, 3.271, 4.336], [0.609, 7.782, 8.18], [2.718, 1.661, 7.47], [1.072, 10.357, 7.497], [6.373, 1.547, 1.804], [1.172, 9.587, 9.941], [9.469, 2.777, 8.669], [9.767, 1.94, 1.762], [5.676, 5.4, 2.628], [2.683, 0.598, 10.426], [1.215, 9.688, 1.73], [7.904, 1.318, 10.404], [10.46, 7.735, 0.12], [2.505, 0.605, 4.809], [3.344, 7.947, 8.322], [5.09, 6.94, 6.16], [9.682, 5.427, 5.54], [3.995, 3.104, 1.47], [3.397, 6.153, 4.243], [6.518, 4.921, 5.3], [0.095, 1.325, 9.933], [9.381, 4.249, 10.688], [7.662, 3.516, 3.351], [7.292, 7.398, 4.315], [9.89, 8.486, 5.189], [1.327, 5.914, 6.335], [0.694, 4.067, 0.854], [9.598, 0.729, 6.706], [5.898, 7.327, 8.748], [4.855, 8.524, 3.442], [9.742, 9.603, 8.626], [7.057, 8.956, 7.042], [9.733, 10.528, 0.635], [8.008, 6.929, 10.497], [5.446, 2.719, 4.259], [9.502, 8.422, 2.656], [2.303, 6.436, 10.322], [4.17, 9.851, 5.998], [0.624, 6.292, 3.875], [4.907, 5.69, 0.112], [7.802, 2.626, 5.875], [7.419, 4.538, 8.12], [4.118, 10.82, 2.557], [7.504, 0.157, 5.061], [3.912, 8.507, 0.435], [7.427, 10.1, 1.974], [10.562, 3.743, 3.573], [0.204, 4.996, 8.751], [2.311, 3.473, 9.877], [1.967, 8.482, 3.996], [6.698, 7.905, 1.388], [7.529, 9.562, 10.134], [6.97, 4.022, 0.654], [3.968, 5.182, 8.513], [8.601, 5.857, 1.979]], "Si": [[2.138, 6.849, 3.535], [0.336, 9.315, 8.556], [6.872, 3.433, 4.762], [8.038, 1.009, 6.315]], "Sn": [[8.68, 8.713, 0.829], [3.776, 3.075, 8.583], [3.776, 1.142, 1.007], [5.003, 8.603, 7.258], [5.398, 6.621, 4.207], [5.871, 3.363, 2.251], [0.184, 3.355, 9.978], [4.252, 7.161, 9.984], [3.446, 9.892, 4.205], [5.397, 9.414, 1.608], [0.771, 0.108, 0.362], [0.68, 4.529, 5.029], [7.786, 8.162, 8.757], [8.186, 0.837, 1.374], [6.776, 5.997, 0.946]]}}, "run_times": ["melt and quench on the learned potential PET-MAD-S 1.6 (with VASP's single points, to correct its pressure), 6 runs (99 to 102 atoms): 2,420 to 5,437 s each on 16 vCPUs (AMD EPYC, Intel Xeon).", "r²SCAN+rVV10 relaxation in VASP, 6 runs (99 to 102 atoms): 325 to 4,240 s each on 16 vCPUs (AMD EPYC, Intel Xeon).", "r²SCAN response to a field in VASP, 4 runs (99 to 102 atoms): 1,175 to 3,319 s each on 16 vCPUs (AMD EPYC, Intel Xeon).", "r²SCAN+rVV10 force constants in VASP, 4 runs (99 to 102 atoms): 823 to 1,438 s each on 16 vCPUs (AMD EPYC).", "r²SCAN+rVV10 elastic constants in VASP, 6 runs (99 to 102 atoms): 1,312 to 2,299 s each on 16 vCPUs (AMD EPYC).", "HSE06 levels in VASP, 4 runs (99 to 102 atoms): 170 to 348 s each on 16 vCPUs (AMD EPYC, Intel Xeon).", "r²SCAN optical spectrum in VASP, 4 runs (99 to 102 atoms): 971 to 1,992 s each on 16 vCPUs (AMD EPYC, Intel Xeon)."]}